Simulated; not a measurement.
{"formula": "Rb2CaCeO4", "space_group": "P2/m", "property": "electric field gradients and quadrupole couplings", "method": {"name": "r²SCAN", "program": "dft", "known_error": "In our tests on 74 crystals, 83 quadrupole couplings of various elements lay typically 10% from the measured ones, and within 25% four times in five, though small ones can be far off."}, "notes": ["The gradients are for atoms at rest. Vzz is the tensor's principal value of largest size. A coupling is the size of eQVzz/h, for the isotope's tabulated quadrupole moment Q (Stone, IAEA, INDC(NDS)-0833, 2021). A site's number counts its element's sites in the structure's order.", "Spin–orbit coupling is left out, which can move the gradients at and beside Ce. In our tests it moved some heavy elements' by next to nothing, and Bi's in Bi₂Se₃ by over half.", "The remaining notes are on the crystal's structure and ground state.", "The gap in r²SCAN is typically 20 to 30% too narrow, by our tests."], "caution": "Some of these results are doubtful; see the notes after them.", "values": {"sites": {"Rb1": {"Vzz_1e21_V_per_m2": -10.1, "asymmetry": 0.02, "Vzz_axis": "at 44° to its shortest bond (to O)", "isotope": "87Rb", "quadrupole_coupling_size_MHz": 32.5, "highest_NQR_line_MHz": 16.3}, "Rb2": {"Vzz_1e21_V_per_m2": -13.2, "asymmetry": 0.17, "Vzz_axis": "at 39° to its shortest bond (to O)", "isotope": "87Rb", "quadrupole_coupling_size_MHz": 42.8, "highest_NQR_line_MHz": 21.5}, "Ca": {"Vzz_1e21_V_per_m2": 3.34, "asymmetry": 0.28, "isotope": "43Ca", "quadrupole_coupling_size_MHz": 3.29, "highest_NQR_line_MHz": 0.7}, "Ce": {"Vzz_1e21_V_per_m2": 22.4, "asymmetry": 0.25}, "O1": {"Vzz_1e21_V_per_m2": 0.44, "asymmetry": 0.97, "isotope": "17O", "quadrupole_coupling_size_MHz": 0.273, "highest_NQR_line_MHz": 0.073}, "O2": {"Vzz_1e21_V_per_m2": -1.12, "asymmetry": 0.63, "isotope": "17O", "quadrupole_coupling_size_MHz": 0.692, "highest_NQR_line_MHz": 0.195}}}, "structure": {"cell": {"a": 6.07, "b": 3.595, "c": 6.788, "beta": 107.36}, "sites": [["Rb", "1a", 0, 0, 0], ["Rb", "1e", 0.5, 0.5, 0], ["Ca", "1f", 0, 0.5, 0.5], ["Ce", "1g", 0.5, 0, 0.5], ["O", "2m", 0.2483, 0, 0.6757], ["O", "2n", 0.285, 0.5, 0.3197]], "relaxed_in": "r²SCAN", "starting_structure": "a calculated one from the Alexandria database"}, "ground_state": {"method": "r²SCAN", "program": "dft", "energy_above_hull_meV_per_atom": 0, "magnetic_order": "none"}, "notes_on_the_results": {"notes": ["Where the asymmetry is near 1, Vzz's sign and axis say little."]}, "run_times": {"this_property": ["r²SCAN single point with electric field gradients (8 atoms, 270 k-points): 36 s on 4 vCPUs (Intel Xeon)."]}}